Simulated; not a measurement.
{"formula": "MgCr3VS8", "space_group": "R3m", "property": "relaxed structure and formation energy", "method": {"name": "r²SCAN", "program": "dft", "known_error": "On compounds other than oxides and halides in our tests, it missed measured formation enthalpies by 0.06 eV per atom and volumes by 1.6% on average. Its competing phases and elements may have used one too. Put on one zero, their energies agreed within 0.13 meV per atom in nine of ten, but about one magnetic run in fifty ended in another state."}, "notes": ["A learned potential took the relaxation's first steps, and DFT finished it. No distortion of lower symmetry was looked for, except any that an order of spins or orbitals brings, so the crystal may be unstable against one.", "The hull is built from a list of measured and predicted phases of these elements, in the same method. Most of those were relaxed by a learned potential and then loosely by DFT, which in a few left the potential's cell as it was.", "In our tests the cohesive energies of 22 transition metals missed by 0.4 eV per atom on average, and a compound carries its elements' errors in proportion.", "A label such as S1 counts that element's sites, in the structure's order.", "Our list of phases has no other structure of this formula, so none was compared.", "The relaxed crystal is itself among the listed phases, one from the Materials Project.", "r²SCAN can choose the wrong magnetic order, or give one to a crystal that really has none."], "caution": "Some of these results are doubtful; see the notes after them.", "values": {"formation_energy_eV_per_atom": -1.075, "energy_above_hull_meV_per_atom": 42, "cohesive_energy_eV_per_atom": 4.19, "band_gap_eV": 0.68, "gap_is_direct": false, "least_direct_gap_eV": 0.8, "density_g_per_cm3": 3.31, "volume_Å3_per_atom": 18.8, "magnetic_order": "ferromagnetic", "kind_of_order_is_decided_in_this_method": true, "net_moment_μB_per_formula_unit": 9.0, "dimensions_of_bonding": 3, "is_polar": true, "nearest_neighbours_Å": {"V–S": 2.23, "Mg–S": 2.37, "Cr–S": 2.38}, "neighbours": {"Mg": "4 S (1 at 2.37 and 3 at 2.39 Å) [MgS₄ tetrahedron, angles 106 to 113°]", "Cr": "6 S at 2.38 to 2.43 Å and 1 V at 3.12 Å [CrS₆ octahedron, angles 81 to 96°]", "V": "6 S (3 at 2.23 and 3 at 2.57 Å) and 3 Cr at 3.12 Å [VS₆ octahedron, uneven bonds, angles 75 to 101°]", "S1": "3 Cr at 2.38 Å", "S2": "1 Mg at 2.37 Å and 3 Cr at 2.43 Å", "S3": "1 Mg at 2.39 Å, 2 Cr at 2.40 Å and 1 V at 2.57 Å", "S4": "1 V at 2.23 Å and 2 Cr at 2.42 Å"}, "shortest_distances_of_other_pairs_Å": {"Cr–Cr": 3.45}, "lowest_mixture_of_other_formulas": [{"formula": "MgCr2S4", "space_group": "Fd-3m", "share_of_atoms": 0.538, "formation_energy_eV_per_atom": -1.248, "structure_is_from": "the Materials Project"}, {"formula": "Cr2S3", "space_group": "R-3", "share_of_atoms": 0.192, "formation_energy_eV_per_atom": -1.044, "structure_is_from": "the Materials Project"}, {"formula": "VS4", "space_group": "C2/c", "share_of_atoms": 0.144, "formation_energy_eV_per_atom": -0.657, "structure_is_from": "the Materials Project"}, {"formula": "V5S8", "space_group": "C2/m", "share_of_atoms": 0.125, "formation_energy_eV_per_atom": -1.2, "structure_is_from": "the Materials Project"}], "energy_above_that_mixture_meV_per_atom": 42}, "structure": {"cell": {"a": 7.093, "c": 16.828}, "sites": [["Mg", "3a", 0, 0, 0], ["Cr", "9b", 0.1622, 0.8378, 0.4538], ["V", "3a", 0, 0, 0.5966], ["S", "3a", 0, 0, 0.3766], ["S", "3a", 0, 0, 0.8594], ["S", "9b", 0.1464, 0.8536, 0.7053], ["S", "9b", 0.1724, 0.8276, 0.2025]], "relaxed_in": "r²SCAN", "before_relaxation": {"source": "a calculated one from the Materials Project", "space_group": "R3m", "cell": {"a": 7.099, "c": 16.923}, "sites": [["Mg", "3a", 0, 0, 0], ["Cr", "9b", 0.1602, 0.8398, 0.4568], ["V", "3a", 0, 0, 0.5999], ["S", "3a", 0, 0, 0.3793], ["S", "3a", 0, 0, 0.8597], ["S", "9b", 0.146, 0.854, 0.7087], ["S", "9b", 0.1718, 0.8282, 0.2041]]}}, "notes_on_the_results": {"notes": ["Through its 4 S, Mg shares corners with 9 Cr and 3 V. Through its 6 S, Cr shares edges with 4 Cr and 2 V, and corners with 3 Mg. Through its 6 S, V shares edges with 6 Cr, and corners with 3 Mg.", "The formation energy is relative to hcp Mg, antiferromagnetic bcc Cr, bcc V and orthorhombic S₈.", "The band gap is indirect, from a point near k = (0.04, 0.38, 1.04) to the zone-boundary point k = (0, 0, 1.5). Both edges of the gap belong to the majority spin. The least direct gap within one spin lies at a point near k = (0.13, 0.13, 0). Here k is in the reciprocal axes of the conventional cell.", "Without a U, the gap in r²SCAN of a compound with moments on an open d shell can be several times too narrow."]}, "run_times": {"relaxation_and_ground_state": ["r²SCAN single point, 7 runs: from 16 s (13 atoms, 50 k-points, spin-polarised) to 59 s (13 atoms, 196 k-points, spin-polarised) on 4 vCPUs (AMD EPYC), summing to 3.5 min.", "r²SCAN single point, 14 runs (spin-polarised): from 8 s (26 atoms, 32 k-points, light settings) to 79 s (52 atoms, 64 k-points) on 16 vCPUs (AMD EPYC), summing to 4.8 min.", "r²SCAN relaxation, 4 runs (spin-polarised): from 20 s (13 atoms, 80 k-points, 7 steps) to 65 s (26 atoms, 48 k-points, 6 steps) on 16 vCPUs (AMD EPYC), summing to 2.6 min.", "r²SCAN single point, 2 runs (spin-polarised, light settings): 45 s (13 atoms, 4×4×4 k-mesh) and 59 s (26 atoms, 32 k-points) on 4 vCPUs (AMD EPYC).", "r²SCAN single point, 5 runs (spin-polarised): from 21 s (26 atoms, 32 k-points, light settings) to 42 s (52 atoms, 16 k-points, light settings) on 16 vCPUs (AMD EPYC), summing to 2.6 min.", "r²SCAN single point with band energies, 3 runs (13 atoms, 256 k-points, spin-polarised): from 20 s (bands at 22 k-points) to 45 s (bands at 65 k-points) on 16 vCPUs (AMD EPYC), summing to 86 s.", "Together these used 3.4 vCPU-hours."]}}